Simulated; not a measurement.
{"formula": "CaAgSeF", "space_group": "P4/nmm", "property": "dielectric response", "method": {"name": "r²SCAN perturbation theory, at 0 K", "program": "dft", "known_error": "In our tests against measurements, in r²SCAN, electronic permittivities over 5, in transition metals' compounds, were typically 16% too high (12 crystals), and static ones under 20 in those compounds were 13% off (10, mostly measured at room temperature)."}, "notes": ["The indices and the reflectance, at normal incidence, hold well below the gap and above the vibrations, and the polarisability is by Clausius and Mossotti's relation. A single permittivity is a mean over directions, and the single index and the reflectance follow from the mean electronic permittivity. The principal indices are listed lowest first, and the birefringence is their spread.", "Tensors have x along a and y in the plane of a and b, and a Born tensor is that of the atom at its site's listed position, with a row for each direction of the field.", "The listed frequencies are harmonic, at Γ and transverse, with each degenerate set given once. Stability away from Γ wasn't calculated.", "The remaining notes are on the crystal's structure and ground state.", "r²SCAN puts Cu's and Ag's filled d levels too high, so such a compound's gap is typically 0.6 to 1.1 eV too narrow, and can close."], "values": {"static_permittivity": 19.2, "electronic_permittivity": 5.44, "ionic_permittivity": 13.8, "refractive_index": 2.33, "principal_refractive_indices": [2.162, 2.411, 2.411], "birefringence": 0.249, "reflectance_below_the_gap": 0.16, "electronic_polarisability_Å3_per_formula_unit": 10.5, "static_permittivity_tensor": [[21.8, 0, 0], [0, 21.8, 0], [0, 0, 14.2]], "electronic_permittivity_tensor": [[5.82, 0, 0], [0, 5.82, 0], [0, 0, 4.68]], "born_charges_e": [{"site": "Ag", "mean": 0.97, "tensor": [[1.12, 0, 0], [0, 1.12, 0], [0, 0, 0.69]]}, {"site": "Ca", "mean": 2.91, "tensor": [[2.72, 0, 0], [0, 2.72, 0], [0, 0, 3.28]]}, {"site": "Se", "mean": -2.13, "tensor": [[-2.44, 0, 0], [0, -2.44, 0], [0, 0, -1.51]]}, {"site": "F", "mean": -1.75, "tensor": [[-1.39, 0, 0], [0, -1.39, 0], [0, 0, -2.45]]}], "infrared_active_frequencies_cm-1": [39, 105, 115, 148, 237, 310], "permittivity_that_each_adds": [4.19, 4.45, 0.26, 1.95, 1.99, 0.96], "other_optical_frequencies_cm-1": [58, 94, 141, 163, 165, 237, 241, 307], "highest_polar_longitudinal_frequency_cm-1": 412}, "structure": {"origin_choice": 2, "cell": {"a": 3.991, "c": 9.229}, "sites": [["Ag", "2a", 0.75, 0.25, 0], ["Ca", "2c", 0.25, 0.25, 0.3624], ["Se", "2c", 0.25, 0.25, 0.7899], ["F", "2b", 0.75, 0.25, 0.5]], "relaxed_in": "r²SCAN", "starting_structure": "a calculated one, made by putting other elements into a structure from the Materials Project or the Crystallography Open Database and relaxing it with the learned potential PET-OMat"}, "ground_state": {"method": "r²SCAN", "program": "dft", "energy_above_hull_meV_per_atom": 21, "magnetic_order": "none"}, "notes_on_the_results": {"notes": ["Of the 13.8 that the ions add to the mean permittivity, 4.45 comes from the vibration at 105 cm⁻¹ (kinetic energy 49% Se, 35% Ca and 15% F), 4.19 from that at 39 cm⁻¹ (56% Ag, 19% Se and 17% Ca) and 1.99 from that at 237 cm⁻¹ (68% F and 32% Ca). The polar vibrations' mean frequency, weighted by what each adds and taken over inverse squares, is 64 cm⁻¹.", "The lowest optical vibration's kinetic energy is 56% Ag, 19% Se and 17% Ca, and the highest one's 75% F and 16% Ca.", "The structure's symmetry forbids piezoelectricity."]}, "run_times": {"this_property": ["r²SCAN DFPT Γ-point phonons, permittivity and Born charges with their ground state (8 atoms, 100 k-points, further k-points of its own for the field's response): 29 s on 16 vCPUs (AMD EPYC).", "r²SCAN DFPT Γ-point phonons with their ground state (8 atoms, 384 k-points): 36 s on 16 vCPUs (AMD EPYC).", "Together these used 17 vCPU-minutes."]}}